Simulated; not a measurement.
{"formula": "La2RhIr", "space_group": "Amm2", "property": "plasma frequency and Fermi velocity", "method": {"name": "r²SCAN", "program": "The DFT code and BoltzTraP2 26.3.1", "known_error": "In our tests on 28 metals, its plasma frequencies missed the measured ones by 13% in the median and were mostly too high, most of all in the magnets Fe and FeSn, at 1.7 and 2.6 times the measured."}, "notes": ["BoltzTraP2 interpolated the bands from 2412 irreducible k-points. The sums over the Fermi surface are at 300 K, without spin–orbit coupling. The plasma frequency is Drude's, unscreened. All electrons are taken to have one mean free path λ, which isn't calculated. Correlations that make electrons heavier are left out."], "structure": {"cell": {"a": 4.173, "b": 4.007, "c": 11.369}, "sites": [["La", "2a", 0, 0, 0], ["La", "2b", 0.5, 0, 0.2799], ["Rh", "2a", 0, 0, 0.7267], ["Ir", "2b", 0.5, 0, 0.5552]], "relaxed_in": "r²SCAN", "starting_structure": "a calculated one from the Alexandria database"}, "values": {"plasma_frequency_eV": 2.41, "rms_fermi_velocity_1e5_m_per_s": 4.62, "resistivity_times_mean_free_path_1e-16_ohm_m2": 42.0, "lowest_plasma_frequency_eV": 1.91, "highest_plasma_frequency_eV": 3.11, "resistivity_times_mean_free_path_along_best_axis_1e-16_ohm_m2": 29.1, "resistivity_times_mean_free_path_along_worst_axis_1e-16_ohm_m2": 56.7}, "ground_state": {"method": "r²SCAN", "program": "dft", "energy_above_hull_meV_per_atom": 48, "magnetic_order": "none"}, "notes_on_the_results": {"notes": ["The plasma frequency is 3.11 eV along a, 2.02 along b and 1.91 along c, with a root mean square of 2.41. On their own k-mesh, these sums have 0.25 states per eV and atom at the Fermi level.", "The resistivity times λ is 29.1 × 10⁻¹⁶ Ω m² along a, 51.4 along b and 56.7 along c, with a harmonic mean of 42.0.", "The remaining notes are on the crystal's structure and ground state.", "Another structure of this formula, one from Alexandria in space group P2_1/m, lies 6 meV per atom below the crystal."]}, "run_times": {"this_property": ["r²SCAN single point with band energies, 5 runs (4 atoms, 480 k-points): from 20 s (bands at 149 k-points) to 31 s (bands at 320 k-points) on 4 vCPUs (AMD EPYC), summing to 2.1 min.", "r²SCAN single point with band energies, 2 runs (4 atoms, 480 k-points): 14 s (bands at 904 k-points) and 22 s (bands at 2,412 k-points) on 16 vCPUs (AMD EPYC).", "BoltzTraP2, band interpolation and Boltzmann transport, 4 runs (4 atoms, 3 bands): from 6 s (149 irreducible k-points) to 35 s (2,412 irreducible k-points) on 4 vCPUs (AMD EPYC), summing to 55 s.", "Together these used 22 vCPU-minutes."]}}